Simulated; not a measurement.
{"formula": "AgZnGaTe3", "space_group": "Cm", "property": "point defect", "of": {"defect": "Al on Zn's site"}, "method": {"name": "r²SCAN+rVV10 supercell at one k-point, searched from several starting structures in PBEsol, corrected for its size, and set against HSE06's band edges", "program": "VASP 6.6.1, with our DFT code for the band edges and the permittivity, and pydefect 0.10.1 for the correction", "known_error": "Twenty donors' levels were 0.15 eV from measured ones on average, but the seven deeper than 0.1 eV were 0.4 off and the worst 1.4; formation energies were 0.5 eV off for Schottky and Frenkel pairs, nearly all in halides, and a like calculation of neutral oxygen vacancies was 0.8 eV off."}, "notes": ["Only the nearest neighbours are listed, so longer bonds may be left out.", "The remaining notes are on the crystal's structure and ground state.", "r²SCAN+rVV10 puts Cu's and Ag's filled d levels too high, so such a compound's gap is typically 0.6 to 1.1 eV too narrow, and can close.", "With spin–orbit coupling a gap in r²SCAN+rVV10 is usually too narrow, so it needn't be nearer the real one than the gap without."], "caution": "Some of these results are doubtful; see the notes after them.", "structure": {"cell": {"a": 14.475, "b": 4.325, "c": 6.264, "beta": 115.54}, "sites": [["Ag", "2a", 0, 0, 0], ["Zn", "2a", 0.3327, 0, 0.3272], ["Ga", "2a", 0.6645, 0, 0.6748], ["Te", "2a", 0.1719, 0, 0.4286], ["Te", "2a", 0.4971, 0, 0.7254], ["Te", "2a", 0.8269, 0, 0.0819]], "relaxed_in": "r²SCAN+rVV10", "starting_structure": "a calculated one, made by putting other elements into a structure from the Materials Project or the Crystallography Open Database and relaxing it with the learned potential PET-OMat"}, "values": {"host_band_gap_eV": 0.98, "stable_charges": [1, 0], "transition_levels": [{"charges": "+1/0", "above_valence_band_eV": 0.96, "below_conduction_band_eV": 0.01, "kind": "shallow donor"}], "formation_energy_with_fermi_level_at_valence_band_top_eV": {"+1": -0.01, "0": 0.95}, "formation_energy_with_fermi_level_in_mid_gap_eV": 0.48, "growth_for_these_energies": {"favours_the_defect": "most", "chemical_potentials_from_elements_at_0_K_eV": {"Al": -0.88, "Zn": -0.72}, "in_equilibrium_with": ["the phases into which the crystal would decompose, in its place", "elemental Ag", "solid ZnTe from the Materials Project", "solid AgGaTe₂ from the Materials Project", "solid ZnGa₂Te₄ from the Materials Project", "solid Ag₂GaAlTe₄ from OQMD"]}}, "ground_state": {"method": "r²SCAN+rVV10", "program": "our DFT code", "energy_above_hull_meV_per_atom": 17, "magnetic_order": "none"}, "notes_on_the_results": {"notes": ["Charges from +1 to −1 were calculated, in a supercell of 48 atoms whose images lie 10.7 Å apart. There, at one mean-value k-point, away from Γ, VASP relaxed 14 defect structures with PBEsol, and then, with r²SCAN+rVV10, the best at each charge that the defect held. A relaxation stops, often at its first step in the second functional, once it is predicted to gain under 4 meV more in the first or 8 meV in the second, and that gain is counted. One that runs out of steps may have up to 50 meV left. The size correction (after Kumagai and Oba) uses a static permittivity of 10.5 to 11.2 by axis, from our DFT code's perturbation theory with r²SCAN. That functional gives this crystal a direct gap of only 0.53 eV, so the permittivity is a rough one, from a coarse k-mesh that avoids the points of high symmetry.", "Aligned by the mean electrostatic potential, HSE06's valence-band top lies 0.27 eV below r²SCAN+rVV10's, and its conduction-band bottom 0.22 eV above r²SCAN+rVV10's, whose gap is 0.49 eV with the supercell's settings. These values leave out spin–orbit coupling, which narrows the ground state's gap by 0.11 eV. Unless it is said below, a deep level stays put while those edges move, so its depth changes by that edge's shift.", "The level (+1/0) is shallow: no deeper state of its electron was found by a search that began in PBEsol, and a hydrogen-like model with a calculated band mass of 0.12 free-electron masses binds it by roughly 0.014 eV.", "At a charge of +1, it has 4 Te at 2.62 to 2.68 Å, where Zn had 4 Te at 2.60 to 2.66 Å.", "These energies put the crystal 17 meV per atom above its competing phases of other formulas, which is within the functional's error, so it is taken as level with them, which narrows the chemical potentials' range or fixes them.", "With the Fermi level at the valence-band top, the formation energy is 2.75 eV at a charge of −1. By these runs that charge is never stable, and in a larger cell the defect may not keep it.", "With the Fermi level less than 0.01 eV above the valence-band top its energy is below zero, so it would form until it had pushed the Fermi level back."]}, "run_times": {"this_property": ["Our DFT code, r²SCAN single point, 2 runs (6 atoms): 7 s (48 k-points) and 25 s (192 k-points) on 4 vCPUs (Intel Xeon).", "Our DFT code, r²SCAN single point with band energies, 3 runs (6 atoms, 135 k-points): from 12 s (bands at 4 k-points) to 43 s (bands at 204 k-points) on 4 vCPUs (Intel Xeon 6975P-C), summing to 71 s.", "Our DFT code, HSE06 single point with band energies (6 atoms, 100 k-points, bands at 3 k-points): 87 s on 16 vCPUs (AMD EPYC).", "Our DFT code, HSE06 single point (6 atoms, 100 k-points): 37 s on 16 vCPUs (AMD EPYC 9R45).", "Our DFT code, r²SCAN DFPT permittivity and Born charges with their ground state (6 atoms, 48 k-points): 2.8 min on 4 vCPUs (AMD EPYC 9R45).", "Our DFT code, r²SCAN DFPT Γ-point phonons with their ground state (6 atoms, 48 k-points): 9.1 min on 4 vCPUs (AMD EPYC 9R45).", "pydefect, finite-size charge corrections, 18 runs: 2 to 3 s each on 4 vCPUs (AMD EPYC), summing to 40 s.", "Its runs, timed or not, include those on the perfect crystal, and any on an element, but not those behind its hull of competing phases."]}}